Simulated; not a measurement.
{"formula": "Sc5Al4", "space_group": "C2/m", "property": "relaxed structure and formation energy", "method": {"name": "r²SCAN", "program": "dft", "known_error": "On alloys and other crystals with few anions or none in our tests, it missed measured formation enthalpies by 0.05 eV per atom and volumes by 1.5% on average. Its competing phases and elements may have used any of our builds. Put on one zero, their energies agreed within 0.13 meV per atom in nine of ten, but about one magnetic run in fifty ended in another state."}, "notes": ["A learned potential took the relaxation's first steps, and DFT finished it. No distortion of lower symmetry was looked for, except any that an order of spins or orbitals brings, so the crystal may be unstable against one.", "The hull is built from a list of measured and predicted phases of these elements, in the same method. Most of those were relaxed by a learned potential and then loosely by DFT, which in a few left the potential's cell as it was.", "In our tests the cohesive energies of 22 transition metals missed by 0.4 eV per atom on average, and a compound carries its elements' errors in proportion.", "The states at the Fermi level are averaged over about 0.1 eV.", "A label such as Sc1 counts that element's sites, in the structure's order.", "The formation energy is relative to hcp Sc (ferromagnetic in r²SCAN, unlike the real metal; the moments lower that metal by about 40 meV per Sc atom) and fcc Al."], "structure": {"cell": {"a": 10.178, "b": 4.37, "c": 9.539, "beta": 113.82}, "sites": [["Sc", "2a", 0, 0, 0], ["Sc", "4i", 0.0881, 0, 0.3878], ["Sc", "4i", 0.248, 0, 0.8216], ["Al", "4i", 0.3717, 0, 0.3889], ["Al", "4i", 0.4414, 0, 0.1585]], "relaxed_in": "r²SCAN", "before_relaxation": {"source": "a guess, made by putting other elements into a known structure and scaling its cell", "space_group": "C2/m", "cell": {"a": 10.339, "b": 4.239, "c": 9.545, "beta": 112.48}, "sites": [["Sc", "2a", 0, 0, 0], ["Sc", "4i", 0.0917, 0, 0.3828], ["Sc", "4i", 0.2467, 0, 0.8189], ["Al", "4i", 0.3745, 0, 0.396], ["Al", "4i", 0.439, 0, 0.1564]]}}, "values": {"formation_energy_eV_per_atom": -0.347, "energy_above_hull_meV_per_atom": 98, "cohesive_energy_eV_per_atom": 4.18, "band_gap_eV": 0.0, "states_at_fermi_level_per_eV_per_atom": 0.76, "unenhanced_sommerfeld_coefficient_mJ_per_K2_per_mol_of_atoms": 1.79, "density_g_per_cm3": 2.85, "volume_Å3_per_atom": 21.56, "magnetic_order": "none", "dimensions_of_bonding": 3, "is_polar": false, "nearest_neighbours_Å": {"Al–Al": 2.57, "Sc–Al": 2.85}, "neighbours": {"Sc1": "4 Al at 2.85 Å and 8 Sc (4 at 3.27, 2 at 3.44 and 2 at 3.57 Å)", "Sc2": "7 Al at 2.88 to 3.11 Å and 3 Sc (1 at 3.19, 1 at 3.30 and 1 at 3.44 Å)", "Sc3": "6 Al at 2.88 to 3.09 Å and 4 Sc (1 at 3.19, 2 at 3.27 and 1 at 3.57 Å)", "Al1": "2 Al at 2.57 and 2.62 Å (99° apart) and 7 Sc (3 at 2.88, 2 at 2.96 and 2 at 3.11 Å)", "Al2": "1 Al at 2.57 Å and 8 Sc at 2.85 to 3.09 Å"}, "lowest_mixture_of_other_formulas": [{"formula": "ScAl", "space_group": "Pbam", "share_of_atoms": 0.667, "formation_energy_eV_per_atom": -0.479, "structure_is_from": "OQMD"}, {"formula": "Sc2Al", "space_group": "P6_3/mmc", "share_of_atoms": 0.333, "formation_energy_eV_per_atom": -0.376, "structure_is_from": "the Materials Project"}], "energy_above_that_mixture_meV_per_atom": 98}, "notes_on_the_results": {"notes": ["Another structure of this formula, one from Alexandria in space group P6_3/mcm, lies 48 meV per atom below the crystal. That structure has a formation energy of −0.395 eV per atom and 20.4 Å³ per atom, and is listed with 18 atoms in its primitive cell. On its own mesh of k-points, that structure's gap is zero in r²SCAN.", "No lower state came from starting with parallel or opposed spins."]}, "run_times": {"relaxation_and_ground_state": ["The learned potential PET-MAD, first guess at the structure, which DFT may not use (9 atoms): 11 s on 4 vCPUs (AMD EPYC).", "r²SCAN single point, 3 runs (9 atoms): from 8 s (240 k-points, light settings) to 12 s (64 k-points, spin-polarised) on 4 vCPUs (Intel Xeon), summing to 29 s.", "r²SCAN single point, 10 runs: from 8 s to 39 s (both of those: 9 atoms, 240 k-points, spin-polarised, light settings) on 16 vCPUs, summing to 3.0 min.", "r²SCAN relaxation (9 atoms, 240 k-points, 5 steps): 13 s on 16 vCPUs (Intel Xeon).", "r²SCAN single point with band energies (9 atoms, 240 k-points, bands at 314 k-points): 10 s on 16 vCPUs (AMD EPYC).", "Together these used 56 vCPU-minutes."]}}